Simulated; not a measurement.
{"formula": "Rb2AlH5", "space_group": "P4/mmm", "property": "orbital make-up of the electronic states", "method": {"name": "r²SCAN, with Löwdin's projections of the states", "program": "our DFT code", "known_error": "In our tests on 61 crystals, our DFT code and VASP agreed within 0.05 eV on a centre and 1 point on a share nine times in ten, but another choice of orbitals often changes a share by 10 to 60% of itself, and typically moves a centre by 0.1 eV, or by 0.3 for an early metal's d and 0.7 for a metal's p."}, "notes": ["Our DFT code projects the states on free atoms' orbitals, made orthogonal by Löwdin's method, and our own script averages over energy, so counts and shares are approximate.", "A shell's centre is the mean energy of the middle 80% of its filled states, over all its element's atoms, and its marks are the means around their 10% and 90% points. Its count includes its share of the bonds, so a formally empty shell has one too.", "Energies are from the valence-band top, and states are counted down to −12 eV, or −17 for Rb 4p and Al 3p. A shell may have gaps between its marks, so its centre is a mean and needn't be a level. Weight in a distant band can pull a mark far out, and the centre too.", "The shares of the highest filled and the lowest empty state are means over any states that are degenerate with them. Those within 0.3 eV can differ, since a flatter band nearby can outweigh that state.", "These states are calculated without spin–orbit coupling, which would split Rb 4p.", "The remaining notes are on the crystal's structure and ground state.", "The gap in r²SCAN is typically 20 to 30% too narrow, by our tests."], "caution": "Some of these results are doubtful; see the notes after them.", "structure": {"cell": {"a": 6.105, "c": 3.723}, "sites": [["Rb", "2e", 0, 0.5, 0.5], ["Al", "1a", 0, 0, 0], ["H", "1b", 0, 0, 0.5], ["H", "4j", 0.2007, 0.2007, 0]], "relaxed_in": "r²SCAN", "starting_structure": "a calculated one, made by putting other elements into a structure from the Materials Project or the Crystallography Open Database and relaxing it with the learned potential PET-OMat"}, "values": {"filled_shells": {"Rb 4p": {"electrons_per_atom": 6.0, "centre_eV": -10.63, "lower_mark_eV": -10.9, "upper_mark_eV": -10.3}, "Al 3p": {"electrons_per_atom": 2.1, "centre_eV": -2.64, "lower_mark_eV": -5.4, "upper_mark_eV": -2.1}, "H 1s": {"electrons_per_atom": 1.4, "centre_eV": -2.13, "lower_mark_eV": -5.7, "upper_mark_eV": -0.5}}, "shares_within_0.3_eV_of_the_valence_band_top_percent": {"H 1s": 97, "the rest": 3}, "shares_within_0.3_eV_of_the_conduction_band_bottom_percent": {"Al 3p": 6, "H 1s": 2, "the rest": 92}, "shares_of_the_highest_filled_state_percent": {"H 1s": 98, "the rest": 2}, "shares_of_the_lowest_empty_state_percent": {"Al 3p": 6, "H 1s": 1, "the rest": 93}}, "ground_state": {"method": "r²SCAN", "program": "our DFT code", "energy_above_hull_meV_per_atom": 0, "magnetic_order": "none"}, "notes_on_the_results": {"notes": ["The highest energy at which Rb 4p holds most of the states is −10.24 eV, and the next band begins 3.35 eV above that.", "The rest of the states lies in shells that aren't named, such as most elements' outer s, or in no orbital, as between the atoms. At the conduction-band bottom it is so large that the named shells are a poor description. Most metals' empty p shells aren't projected on, so their neighbours' counts and shares take in part of that weight.", "The remaining notes are on the crystal's structure and ground state.", "Learned potentials relaxed some other structures of this formula and put them higher, and DFT didn't calculate them, so one may still be lower."]}, "run_times": {"this_property": ["Our DFT code, r²SCAN single point with density of states (8 atoms, 112 k-points, 1,215-point k-mesh for the density of states): 5 s on 16 vCPUs (Intel Xeon)."]}}